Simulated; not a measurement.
{"formula": "C34H35N3O2", "space_group": "P1", "property": "effective masses", "method": {"name": "r²SCAN+rVV10 without spin–orbit coupling or phonons, as the bare bands' conductivity masses, averaged over each edge's carriers at 300 K", "program": "The DFT code and BoltzTraP2 26.3.1"}, "notes": ["A carrier's mass is the harmonic mean over directions.", "The distance to the next band is the least at one k-point, among the states within 0.1 eV of the edge.", "A density-of-states mass gives the effective density of states at 300 K, and can lie under the conductivity mass where a band isn't parabolic.", "Values are capped at 50 mₑ. A heavier mass is only rough, and the interpolation's noise can make it far too light.", "Coordinates of k are in the reciprocal axes of the conventional cell.", "The remaining notes are on the crystal's structure and ground state.", "In a crystal of molecules, the gap in r²SCAN+rVV10 was typically 35 to 45% narrower than by G₀W₀ in our tests."], "caution": "The crystal's structure or ground state is in some doubt; see the notes after the results.", "structure": {"cell": {"a": 6.176, "b": 7.564, "c": 14.281, "alpha": 101.45, "beta": 92.91, "gamma": 89.82}, "sites": [["C", "1a", 0, 0, 0], ["C", "1a", 0.0494, 0.0721, 0.7036], ["C", "1a", 0.1114, 0.1907, 0.7878], ["C", "1a", 0.1116, 0.7157, 0.8917], ["C", "1a", 0.1286, 0.8766, 0.5476], ["C", "1a", 0.1766, 0.7521, 0.3802], ["C", "1a", 0.2019, 0.9925, 0.6392], ["C", "1a", 0.2491, 0.861, 0.4658], ["C", "1a", 0.3302, 0.2286, 0.8102], ["C", "1a", 0.3418, 0.2637, 0.383], ["C", "1a", 0.38, 0.4505, 0.5466], ["C", "1a", 0.374, 0.4143, 0.0597], ["C", "1a", 0.4214, 0.0318, 0.6632], ["C", "1a", 0.4284, 0.1447, 0.3091], ["C", "1a", 0.4617, 0.323, 0.4705], ["C", "1a", 0.4839, 0.1479, 0.7482], ["C", "1a", 0.4585, 0.7027, 0.1688], ["C", "1a", 0.5048, 0.5089, 0.6294], ["C", "1a", 0.5692, 0.3918, 0.1222], ["C", "1a", 0.6407, 0.0763, 0.3188], ["C", "1a", 0.6756, 0.2549, 0.481], ["C", "1a", 0.6654, 0.7483, 0.2312], ["C", "1a", 0.7164, 0.442, 0.6395], ["C", "1a", 0.722, 0.8151, 0.8908], ["C", "1a", 0.7386, 0.9455, 0.2386], ["C", "1a", 0.759, 0.1308, 0.4041], ["C", "1a", 0.7999, 0.3181, 0.5669], ["C", "1a", 0.7878, 0.4801, 0.1156], ["C", "1a", 0.8085, 0.5469, 0.021], ["C", "1a", 0.8611, 0.6721, 0.4533], ["C", "1a", 0.9133, 0.5268, 0.2813], ["C", "1a", 0.933, 0.7807, 0.5392], ["C", "1a", 0.9307, 0.8084, 0.9523], ["C", "1a", 0.9831, 0.6544, 0.3725], ["H", "1a", 0.0512, 0.4432, 0.2554], ["H", "1a", 0.0666, 0.5769, 0.8593], ["H", "1a", 0.0364, 0.0756, 0.9452], ["H", "1a", 0.1426, 0.7888, 0.8349], ["H", "1a", 0.144, 0.9981, 0.0475], ["H", "1a", 0.1788, 0.3146, 0.3756], ["H", "1a", 0.218, 0.5027, 0.538], ["H", "1a", 0.261, 0.7158, 0.9359], ["H", "1a", 0.27, 0.7425, 0.3174], ["H", "1a", 0.2473, 0.3125, 0.0488], ["H", "1a", 0.3847, 0.3216, 0.8746], ["H", "1a", 0.3341, 0.0996, 0.2425], ["H", "1a", 0.3992, 0.9365, 0.4687], ["H", "1a", 0.3929, 0.4849, 0.0019], ["H", "1a", 0.4407, 0.607, 0.6872], ["H", "1a", 0.5426, 0.9717, 0.6144], ["H", "1a", 0.5722, 0.2757, 0.1564], ["H", "1a", 0.653, 0.1805, 0.7668], ["H", "1a", 0.5954, 0.8863, 0.9338], ["H", "1a", 0.6201, 0.7338, 0.3027], ["H", "1a", 0.6637, 0.68, 0.8582], ["H", "1a", 0.6991, 0.984, 0.1699], ["H", "1a", 0.7104, 0.5972, 0.4499], ["H", "1a", 0.7532, 0.8887, 0.8343], ["H", "1a", 0.8136, 0.4889, 0.7052], ["H", "1a", 0.7855, 0.4375, 0.2973], ["H", "1a", 0.8386, 0.7849, 0.6015], ["H", "1a", 0.9216, 0.0793, 0.4129], ["H", "1a", 0.8791, 0.0464, 0.6847], ["H", "1a", 0.9148, 0.9483, 0.2505], ["H", "1a", 0.9116, 0.3759, 0.1132], ["H", "1a", 0.9634, 0.2681, 0.5742], ["H", "1a", 0.8686, 0.0687, 0.041], ["H", "1a", 0.9638, 0.7639, 0.0959], ["H", "1a", 0.9894, 0.2558, 0.8349], ["O", "1a", 0.3466, 0.8135, 0.138], ["O", "1a", 0.7543, 0.4461, 0.9448], ["N", "1a", 0.4014, 0.5225, 0.1557], ["N", "1a", 0.8408, 0.6168, 0.2023], ["N", "1a", 0.8903, 0.7138, 0.0309]], "relaxed_in": "r²SCAN+rVV10", "starting_structure": "a measured one from the Crystallography Open Database"}, "values": {"electron_mass_mₑ": 12, "electron_masses_by_direction_mₑ": {"at 5° from the normal to the bc plane": 5.6, "at 5° from the normal to the ac plane": 22, "at 2° from c": "over 50"}, "electron_density_of_states_mass_mₑ": 10, "effective_density_of_conduction_states_at_300_K_per_cm3": 8.1e+20, "conduction_bottom_at": "zone-boundary point k = (0.5, −0.5, 0)", "distance_to_the_next_conduction_band_eV": 0.07, "hole_mass_mₑ": 9.6, "hole_masses_by_direction_mₑ": {"along a": 3.7, "along b": 24, "normal to the ab plane": "over 50"}, "hole_density_of_states_mass_mₑ": 8.9, "effective_density_of_valence_states_at_300_K_per_cm3": 6.7e+20, "valence_top_at": "near k = (0.43, 0.27, −0.23)", "distance_to_the_next_valence_band_eV": 0.16}, "ground_state": {"method": "r²SCAN+rVV10", "program": "dft", "energy_above_hull_meV_per_atom": 165, "magnetic_order": "none"}, "notes_on_the_results": {"notes": ["Electrons, whose edge lies at the zone-boundary point k = (0.5, −0.5, 0): 5.56 mₑ at 5° from the normal to the bc plane, 22.4 at 5° from the normal to the ac plane and 62 at 2° from c, with a harmonic mean of 12.5. Their density-of-states mass, with all bands and valleys, is 10.1 mₑ. At the edge's own wavevector, the next band lies 0.22 eV higher. Among the states within 0.1 eV of the edge, that vertical distance falls to about 0.07 eV.", "The valence band comes within 0.02 eV of its top at the zone-boundary point k = (0.5, −0.5, 0) too.", "Holes, whose edge lies at a point near k = (0.43, 0.27, −0.23): 3.68 mₑ along a, 24.2 along b and 3600 normal to the ab plane, with a harmonic mean of 9.58. Their band comes within 0.02 eV of that edge at the zone-boundary point k = (0.5, −0.5, 0), where the gap counts as direct. Their density-of-states mass, with all bands and valleys, is 8.94 mₑ. At the edge's own wavevector, the next band lies 0.28 eV lower. Among the states within 0.1 eV of the edge, that vertical distance falls to about 0.16 eV.", "The remaining notes are on the crystal's structure and ground state.", "The crystal's relaxation moved far from the starting structure."], "on_the_method": {"known_error": "We have no test on crystals of molecules or on bands as narrow as its electrons' and holes', whose masses depend strongly on the functional, and whose real carriers often hop as small polarons."}}, "run_times": {"this_property": ["r²SCAN+rVV10 single point with band energies, 5 runs (74 atoms, 18 k-points): from 25 s (bands at 1 k-point) to 4.2 min (bands at 284 k-points) on 16 vCPUs, summing to 12 min.", "BoltzTraP2, band interpolation and Boltzmann transport (74 atoms, 6 bands, 302 irreducible k-points): 2 s on 4 vCPUs (Intel Xeon).", "Together these used 3.2 vCPU-hours."]}}